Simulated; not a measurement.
{"formula": "BiScS3", "space_group": "P2_1/m", "property": "point defect", "of": {"defect": "F on S's site", "site": ["S", "2e", 0.5184, 0.25, 0.3557]}, "method": {"name": "HSE06 supercell at one k-point, with the atoms held where r²SCAN+rVV10 left them after a search in PBEsol, and corrected for its size", "program": "VASP 6.6.1, with our DFT code for the band gap and the permittivities, and pydefect 0.10.1 for the correction"}, "notes": ["Only the nearest neighbours are listed, so longer bonds may be left out.", "A shallow level's depth isn't the hybrid's own, since the model takes its mass and permittivity from the study in r²SCAN.", "The remaining notes are on the crystal's structure and ground state.", "Without spin–orbit coupling, the gap in r²SCAN+rVV10 of a compound of Pb, Bi or Po can be far wider than the real one, as it is in PbTe and Bi₂Te₃.", "With spin–orbit coupling a gap in r²SCAN+rVV10 is usually too narrow, so it needn't be nearer the real one than the gap without."], "caution": "Some of these results are doubtful; see the notes after them.", "values": {"host_band_gap_eV": 1.81, "stable_charges": [1, 0], "transition_levels": [{"charges": "+1/0", "above_valence_band_eV": 1.8, "below_conduction_band_eV": 0.01, "kind": "shallow donor"}]}, "structure": {"cell": {"a": 6.365, "b": 3.831, "c": 10.6, "beta": 103.85}, "sites": [["Bi", "2e", 0.1316, 0.25, 0.1599], ["Sc", "2e", 0.2622, 0.25, 0.5174], ["S", "2e", 0.5184, 0.25, 0.3557], ["S", "2e", 0.7262, 0.25, 0.9698], ["S", "2e", 0.9536, 0.25, 0.6301]], "relaxed_in": "r²SCAN+rVV10", "starting_structure": "a calculated one from the Alexandria database"}, "ground_state": {"method": "r²SCAN+rVV10", "program": "our DFT code", "energy_above_hull_meV_per_atom": 50, "magnetic_order": "none"}, "notes_on_the_results": {"notes": ["Charges from +1 to −1 were calculated, in a supercell of 50 atoms whose images lie 10.0 Å apart. There, at one mean-value k-point, away from Γ, VASP relaxed twelve defect structures with PBEsol, and then, with r²SCAN+rVV10, the best at each charge that the defect held. A relaxation stops, often at its first step in the second functional, once it is predicted to gain under 4 meV more in the first or 8 meV in the second, and that gain is counted. One that runs out of steps may have up to 50 meV left. The size correction (after Kumagai and Oba) uses a static permittivity of 13 to 47 by axis. Of three sites it is on the one that is lowest at a charge of +1, by 0.17 and 0.40 eV in PBEsol. Its other charges were started only there, and on another site its levels may differ.", "VASP then ran HSE06 on two of the defect's structures and on the perfect cell, with the atoms held. Those are the states that were stable in r²SCAN or might become so, and the hybrid hasn't tested any other charge. The valence-band top is the perfect cell's highest level, moved by r²SCAN's step from its k-point to the true top, and the gap of 1.8 eV is HSE06's by our DFT code. These values leave out spin–orbit coupling, which narrows the ground state's gap by 0.29 eV.", "As the Fermi level rises through the gap, the defect's charge goes from +1 to 0. (+1/0) is shallow: no deeper state of its electron was found, and a hydrogen-like model with a calculated band mass of 0.66 free-electron masses binds it by roughly 0.014 eV. No negative state was found to be stable in the gap.", "Counting from the valence-band top, the study from r²SCAN+rVV10's energies, in the same gap, has (+1/0) shallow, about 0.014 eV from the conduction-band bottom by a hydrogen-like model.", "At a charge of +1, it has 3 Sc at 2.21 to 2.31 Å, where S had 3 Sc at 2.55 to 2.63 Å and 1 Bi at 2.82 Å (of which 1 Bi is now 3.75 Å away), and lies 0.7 Å off the site.", "In HSE06 some of the charge is in a band at a charge of 0, so that state is left out.", "At a charge of −1 the extra electrons spread widely from each of the search's usual starting structures that settled in PBEsol, whose conduction band lies too low. So four distorted starting structures were relaxed again at a k-point where that band lies 0.54 eV higher. None gave a settled structure with those electrons localised in the gap. A DX centre isn't ruled out.", "These further numbers aren't settled. A state at a charge of 0 isn't counted, since some of the charge is in a band. If it is counted, then by HSE06's own states, at +1 and 0, (+1/0) lies 0.08 eV below the conduction-band bottom. The energy of so spread an electron depends on the cell. At its one k-point, the perfect crystal's lowest empty level lies 0.10 eV above the conduction-band bottom, and the electron gains up to 0.10 eV by exchange with itself."], "on_the_method": {"known_error": "Twenty donors' levels were 0.13 eV from measured ones on average, but the eight deeper than 0.1 eV were 0.3 off and the worst 1.2."}}, "run_times": {"this_property": ["Our DFT code, r²SCAN single point, 2 runs (10 atoms): 9 s (36 k-points) and 20 s (150 k-points) on 4 vCPUs (AMD EPYC).", "Our DFT code, r²SCAN single point with band energies (10 atoms, 36 k-points, bands at 101 k-points): 8 s on 16 vCPUs (AMD EPYC).", "Our DFT code, r²SCAN single point with band energies, 2 runs (10 atoms, 36 k-points): 10 s (bands at 24 k-points) and 13 s (bands at 10 k-points) on 4 vCPUs (AMD EPYC).", "Our DFT code, HSE06 single point with band energies (10 atoms, 60 k-points, bands at 1 k-point): 2.0 min on 16 vCPUs (AMD EPYC).", "Our DFT code, r²SCAN single point with band energies (10 atoms, 80 k-points, bands at 4 k-points): 11 s on 4 vCPUs (AMD EPYC).", "Our DFT code, r²SCAN DFPT Γ-point phonons, permittivity and Born charges with their ground state (10 atoms, 60 k-points, further k-points of its own for the field's response): 32 s on 16 vCPUs (AMD EPYC).", "pydefect, finite-size charge corrections, 12 runs: 3 s each on 4 vCPUs (AMD EPYC), summing to 36 s.", "Its runs, timed or not, include those on the perfect crystal, and the semilocal search for the defect's structures."]}}